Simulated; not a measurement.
{"formula": "Bi5CuS8", "space_group": "F-43m", "property": "electric field gradients and quadrupole couplings", "method": {"name": "r²SCAN+rVV10", "program": "dft", "known_error": "In our tests on 74 crystals, 83 quadrupole couplings of various elements lay typically 10% from the measured ones, and within 25% four times in five, though small ones can be far off."}, "notes": ["The gradients are for atoms at rest. Vzz is the tensor's principal value of largest size. A coupling is the size of eQVzz/h, for the isotope's tabulated quadrupole moment Q (Stone, IAEA, INDC(NDS)-0833, 2021, and for Bi arXiv:2503.19488). A site's number counts its element's sites in the structure's order. The gradients are calculated with harder PAW data than usual, which can change the gradients at elements other than Bi by about a tenth.", "Spin–orbit coupling is left out, which can move the gradients at and beside Bi. In our tests it moved some heavy elements' by next to nothing, and Bi's in Bi₂Se₃ by over half.", "The remaining notes are on the crystal's structure and ground state.", "r²SCAN+rVV10 puts Cu's and Ag's filled d levels too high, so such a compound's gap is typically 0.6 to 1.1 eV too narrow, and can close.", "With spin–orbit coupling a gap in r²SCAN+rVV10 is usually too narrow, so it needn't be nearer the real one than the gap without."], "caution": "Some of these results are doubtful; see the notes after them.", "structure": {"cell": {"a": 11.387}, "sites": [["Bi", "4a", 0, 0, 0], ["Bi", "16e", 0.6191, 0.6191, 0.6191], ["Cu", "4c", 0.25, 0.25, 0.25], ["S", "16e", 0.3711, 0.3711, 0.3711], ["S", "16e", 0.8657, 0.8657, 0.8657]], "relaxed_in": "r²SCAN+rVV10", "starting_structure": "a calculated one from the Alexandria database"}, "values": {"sites": {"Bi1": {"Vzz_1e21_V_per_m2": 0.0}, "Bi2": {"Vzz_1e21_V_per_m2": -5.62, "asymmetry": 0.0, "Vzz_axis": "along ⟨111⟩", "isotope": "209Bi", "quadrupole_coupling_size_MHz": 57.4, "highest_NQR_line_MHz": 9.56}, "Cu": {"Vzz_1e21_V_per_m2": 0.0}, "S1": {"Vzz_1e21_V_per_m2": 4.8, "asymmetry": 0.0, "isotope": "33S", "quadrupole_coupling_size_MHz": 8.05, "highest_NQR_line_MHz": 4.03}, "S2": {"Vzz_1e21_V_per_m2": 5.44, "asymmetry": 0.0, "isotope": "33S", "quadrupole_coupling_size_MHz": 9.12, "highest_NQR_line_MHz": 4.56}}}, "ground_state": {"method": "r²SCAN+rVV10", "program": "dft", "energy_above_hull_meV_per_atom": 91, "magnetic_order": "none"}, "notes_on_the_results": {"notes": ["By Löwdin's projections, Bi2's p orbital along the axis of Vzz holds 0.74 electrons, and the two across it 0.72 each on average. These counts move charge from anions to cations, so they compare only between sites with like neighbours, and to about 0.03 electron. In our tests an imbalance of under 0.2 electron followed the gradient poorly.", "The remaining notes are on the crystal's structure and ground state.", "Another structure of this formula, one from the Materials Project in space group C2, lies 80 meV per atom below the crystal."]}, "run_times": {"this_property": ["r²SCAN+rVV10 single point with electric field gradients (14 atoms, 5×5×5 k-mesh, 800 eV cutoff): 58 s on 4 vCPUs (AMD EPYC).", "r²SCAN+rVV10 single point (14 atoms, 5×5×5 k-mesh): 29 s on 4 vCPUs (AMD EPYC).", "Together these used 5.8 vCPU-minutes."]}}